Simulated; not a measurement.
{"formula": "YPdSi3", "space_group": "P2/m", "property": "optical response and colour of a metal", "method": {"name": "r²SCAN", "program": "dft", "known_error": "In our tests on 21 metals, its reflectance near 633 nm missed the measured one by 4 percentage points in the median, but by 19 to 28 in copper, TiN and AuAl₂, and in an earlier test by 38 in VN."}, "notes": ["The spectrum is that of independent particles, without local fields or spin–orbit coupling. The free electrons' damping isn't calculated, but taken as 0.1 eV. The transitions between bands are smeared by 0.1 eV, and their lifetimes, which would smooth peaks and dips, are left out.", "A reflectance is a flat surface's at normal incidence, and the colour is that of its mirror reflection in daylight. They and ε are means over polarisations. The film is free-standing and has that mean ε, and the sunlight is AM1.5G. The sphere is far smaller than the wavelength, and a value for a range is a mean over photon energy.", "The lowest plasmon is taken as the first energy at which ε₁ rises through zero with an ε₂ under 2, or under 5 if that zero is sharp. The strongest peak of energy loss can lie far higher. Over 8 eV ε₁ often grazes zero, so the plasmon can be many eV wide, and another zero could have counted. Its energy hasn't been tested against measurement."], "values": {"unscreened_plasma_energy_of_free_electrons_eV": 3.93, "least_unscreened_plasma_energy_over_polarisations_eV": 2.48, "polarisation_of_plasmon_and_onset": "in the direction in which the crystal conducts best", "lowest_plasmon_eV": 17.11, "interband_onset_eV": null, "reflectance_percent": {"450 nm": 49, "550 nm": 49, "633 nm": 50, "650 nm": 50}, "permittivity_at_633_nm": {"ε1": 5.0, "ε2": 18}, "interband_ε2": {"0.5 eV": 45, "0.75 eV": 33, "1 eV": 28, "1.25 eV": 21, "1.5 eV": 18, "2 eV": 18, "3 eV": 16, "5 eV": 9.7}, "colour_CIELAB": {"L*": 76, "a*": 1, "b*": 0, "C*": 1}, "sunlight_absorbed_by_an_opaque_piece_percent": 46, "daylight_through_a_10_nm_film_percent": 25, "width_of_hyperbolic_range_eV": 0.0, "absorption_of_a_small_sphere_in_water_um2_per_um3": {"400 to 700 nm": 13, "700 to 1350 nm": 5.7}, "mean_interband_ε2_from_800_to_2500_nm": 28}, "structure": {"cell": {"a": 4.107, "b": 4.015, "c": 11.001, "beta": 100.65}, "sites": [["Y", "2m", 0.1713, 0, 0.3404], ["Pd", "2n", 0.3618, 0.5, 0.7771], ["Si", "2m", 0.4738, 0, 0.1046], ["Si", "2n", 0.0716, 0.5, 0.1081], ["Si", "2n", 0.2786, 0.5, 0.5572]], "relaxed_in": "r²SCAN", "starting_structure": "a calculated one from the Alexandria database"}, "ground_state": {"method": "r²SCAN", "program": "dft", "energy_above_hull_meV_per_atom": 42, "magnetic_order": "none"}, "notes_on_the_results": {"notes": ["The free electrons' plasma energy is 3.93 eV (4.6 along b, 4.3 nearly perpendicular to the bc plane and 2.5 at 5° from c). The plasmon is given for light polarised in the direction in which the crystal conducts best. That polarisation's ε₁ first rises through zero at 1.59 eV, but with an ε₂ of 17 that is too damped to count as a plasmon. The lowest zero that is sharp, or has little loss, is the plasmon at 17.11 eV.", "For light polarised in the direction in which the crystal conducts best, the ε₂ of the transitions between bands is already over 1 at 0.3 eV, the lowest energy that is looked at, so no onset is given. A clear window, in which it stays under 1 just above the plasmon, is looked for only where the plasmon lies under 5 eV.", "At 633 nm, depending on the polarisation, the reflectance runs from 46 to 52%, a contrast of 7 points by the unrounded values.", "The absorption of a small sphere of it in water has no strong, clear peak between 0.5 and 5 eV, but rises to 55 μm² per μm³ by 5 eV. The sphere's plasmon needs ε₁ near −3.5 and a small ε₂.", "From 2.73 eV to 4.18 eV, ε₁ is negative for one polarisation and positive for another, and that is the widest of several such stretches. But to count as hyperbolic it has to be larger in size than ε₂ in both, and no such range is 0.05 eV wide. Within that stretch it comes nearest at 3.80 eV, where ε is −2.5 + 13i nearly perpendicular to the bc plane and 3.4 + 17i at 4° from c."]}, "run_times": {"this_property": ["r²SCAN single point with independent-particle optics (10 atoms, 336 k-points, 168-point k-mesh for the optics, 115 bands, k·p interpolation between the k-points): 89 s on 4 vCPUs (AMD EPYC)."]}}